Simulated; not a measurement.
{"subject": "Segregation of F as an interstitial to the (114)[1-10] symmetric tilt boundary of MoSi2 (C11b)", "series": ["Guests as interstitials at the (114)[1-10] symmetric tilt boundary of MoSi2 (C11b), in which the guest changes", "F as an interstitial at the grain boundaries of MoSi2 (C11b), in which the boundary changes"], "method": "Plane-wave PAW r²SCAN, at a cutoff of 570 eV, with no spin–orbit coupling, zero-point energy or entropy. The periodic cell has 144 sites and one guest for every 0.81 nm² of the boundary, 9.1 Å from its images. Its size is fixed, and its second boundary, whose atoms are held, is 12.0 Å away. The learned potential PET-MAD proposed forms at the boundary from 78 starts. r²SCAN relaxed 7 of those forms, mostly the likeliest to be lowest. The perfect crystal, in a cell of 81 sites, was searched likewise. The potential also started the guest on the host's sites, with that atom pushed into a hole or onto the face, and in further holes. Forms that DFT found lower from those are included. Throughout, the perfect crystal included, the guest is an added atom. It may prefer another sort of site, which isn't compared here. A guest beside a vacancy wasn't tried, and a large one may lie lower there. Relaxations ran to 0.015 eV/Å, looser than the program's default, on 4 k-points with a Gaussian smearing of 0.25 eV. Each energy is a single point on 29 k-points, at a smearing of 0.15 eV, with a search for lower electronic states, extrapolated to no smearing. In those the program solves a few k-points and interpolates to the rest, which isn't its default, and the search's trials take a coarser mesh. The other cells' meshes are about as dense. The other methods are such single points on r²SCAN's lowest structures, scaled to their own volume of MoSi2: PBEsol (510 eV, lengths × 0.9978) and RPBE (510 eV, lengths × 1.0101). Neighbours are an element's atoms up to 1.25 times as far as its nearest. A segregation energy is a form's energy less that of the guest's lowest form in the perfect crystal, so a negative one means that the boundary binds it. The perfect crystal's lowest form was also relaxed in r²SCAN in a cell of 432 sites. That changes its lowest energy by -0.17 eV in r²SCAN, -0.16 eV in PBEsol and -0.16 eV in RPBE, and the segregation energies count from there. Whether the guest would dissolve or precipitate isn't tested.", "known_errors": "In our tests on 6 cases in conducting compounds, twice the area moved the lowest segregation energy by 0.03 eV on average (3% of the mean size, and at most 0.05 eV), and the change in the work of separation by 0.02 eV on average (2% of the mean size, and at most 0.03 eV). Harder searches on other potentials found a form over 0.05 eV lower, in the bulk or at the boundary, in 1 of 20 random cases, and on the faces in 1 of 20. The wider cells were of NiAl, RuAl and TiN, the searches were in those, ZrN and TaN, and neither had a silicide or an antisite. An added guest in a conducting compound has many forms. In MoSi2 and WSi2 a defect's energy can converge slowly with the cell's size. So a weak binding's sign may differ at a lower coverage. ", "lab_check": "Too few measurements could be compared to pass or fail our segregation energies in conducting compounds. Against the only one, a loosely measured free energy in NiAl, r²SCAN bound the guest too strongly, by 438% of the measured size.", "clean_boundary": {"method": "r²SCAN", "crystal": "C11b", "disorientation_deg": 81.73, "energy_J_m2": 1.927, "excess_volume_A": 0.18, "work_of_separation_J_m2": 3.55, "roomiest_hole_radius_A": 2.0, "roomiest_hole_radius_in_the_bulk_A": 1.73, "repeat_in_coincidence_cells": 1, "found_by": "A search of 1,201 trials on interatomic potentials, ranked by the learned PET-MAD, varied the grains' slide, the boundary's number of atoms and its repeat, at the crystal's composition. r²SCAN relaxed the lowest candidates, and this is the lowest of those that ended soundly, or the simplest that ties with it."}, "in_the_perfect_crystal": [{"form": "interstitial", "r²SCAN": {"nearest_site_of_the_clean_cell_A": 0.96, "guest_to_neighbours_A": {"Si": [1.57], "Mo": [1.97]}, "guest_Voronoi_volume_A3": 10.6, "largest_move_of_the_host_A": 0.62, "guest_Bader_charge_e": -0.98}}, {"form": "interstitial", "r²SCAN": {"nearest_site_of_the_clean_cell_A": 1.03, "guest_to_neighbours_A": {"Si": [1.68], "Mo": [2.13, 2.13]}, "guest_Voronoi_volume_A3": 10.2, "largest_move_of_the_host_A": 0.65, "guest_Bader_charge_e": -0.97, "above_the_lowest_eV": 0.08}}], "at_the_boundary": [{"form": "interstitial, on the plane", "such_places_per_nm2": 3.69, "r²SCAN": {"nearest_site_of_the_clean_cell_A": 1.34, "guest_to_neighbours_A": {"Si": [1.62]}, "guest_Voronoi_volume_A3": 12.5, "largest_move_of_the_host_A": 0.94, "guest_Bader_charge_e": -0.98, "segregation_energy_eV": -3.26}}, {"form": "near a site of Si, whose atom it has pushed into a hole, 0.9 Å from the plane", "such_places_per_nm2": 3.69, "r²SCAN": {"site_without_the_guest": {"neighbours": "3 Si at a mean 2.56 Å and 5 Mo at a mean 2.65 Å", "Voronoi_volume_A3": 14.9}, "guest_to_the_pushed_atom_A": 1.62, "guest_off_that_site_A": 0.93, "guest_to_neighbours_A": {"Si": [1.62]}, "guest_Voronoi_volume_A3": 12.8, "largest_move_of_the_host_but_for_the_pushed_atom_A": 1.15, "guest_Bader_charge_e": -0.99, "segregation_energy_eV": -3.24}}, {"form": "near a site of Si, whose atom it has pushed into a hole, 0.5 Å from the plane", "such_places_per_nm2": 3.69, "r²SCAN": {"site_without_the_guest": {"neighbours": "5 Si at a mean 2.47 Å and 3 Mo at a mean 2.55 Å", "Voronoi_volume_A3": 13.2}, "guest_to_the_pushed_atom_A": 2.76, "guest_off_that_site_A": 1.4, "guest_to_neighbours_A": {"Si": [1.83], "Mo": [2.16, 2.28]}, "guest_Voronoi_volume_A3": 13.0, "largest_move_of_the_host_but_for_the_pushed_atom_A": 0.53, "guest_Bader_charge_e": -0.9, "segregation_energy_eV": -2.53}}, {"form": "interstitial, 2.6 Å from the plane", "such_places_per_nm2": 3.69, "r²SCAN": {"nearest_site_of_the_clean_cell_A": 0.75, "guest_to_neighbours_A": {"Si": [1.7], "Mo": [2.1]}, "guest_Voronoi_volume_A3": 11.5, "largest_move_of_the_host_A": 0.97, "guest_Bader_charge_e": -0.95, "segregation_energy_eV": -2.36}}, {"form": "interstitial, 1.0 Å from the plane", "such_places_per_nm2": 3.69, "r²SCAN": {"nearest_site_of_the_clean_cell_A": 0.81, "guest_to_neighbours_A": {"Si": [1.7], "Mo": [2.08]}, "guest_Voronoi_volume_A3": 11.7, "largest_move_of_the_host_A": 0.96, "guest_Bader_charge_e": -0.96, "segregation_energy_eV": -2.04}}, {"form": "interstitial, 0.9 Å from the plane", "such_places_per_nm2": 3.69, "r²SCAN": {"nearest_site_of_the_clean_cell_A": 1.27, "guest_to_neighbours_A": {"Si": [1.73], "Mo": [2.1, 2.16]}, "guest_Voronoi_volume_A3": 11.7, "largest_move_of_the_host_A": 0.48, "guest_Bader_charge_e": -0.93, "segregation_energy_eV": -1.9}}], "lowest_form": {"segregation_energy_eV": {"r²SCAN": -3.26, "PBEsol": -3.25, "RPBE": -3.2}, "agreement": "The methods agree on the sign. In r²SCAN, PBEsol and RPBE the boundary binds the guest. They span 0.06 eV, or 2% of the largest."}, "cohesion": {"method": "The cell is parted at the weakest cut that was found for the clean boundary (others may be as weak) by 13 Å of vacuum, with a dipole correction, and relaxed. The change in the work of separation is the guest's energy on the faces less that in its lowest form at the boundary (Rice and Wang's measure), so a positive one strengthens it and a negative one embrittles it. This is ideal brittle parting, with no plasticity, and it matters only as far as the guest gathers there. r²SCAN relaxed 5 of the potential's forms on the faces.", "lab_check": "Too few measurements could be compared to pass or fail our changes to cohesion in conducting compounds. r²SCAN had the right sign for 0 of 2 guests that mechanical tests find to strengthen NiAl's boundaries, or for 2 of 2 with the guest left where the cut finds it. No other compound was checked.", "doubts": ["Some of these results are doubtful; see the notes after them."], "with_the_guest_in_its_lowest_form_on_or_just_under_either_face": {"form": "added, 1.5 Å beyond the outermost plane of a face that ends in Mo and Si, with an atom of Si pushed out of its site", "r²SCAN": {"site_without_the_guest": {"neighbours": "4 Si at a mean 2.62 Å and 2 Mo at a mean 2.52 Å"}, "guest_to_the_pushed_atom_A": 5.14, "guest_off_that_site_A": 2.48, "guest_to_neighbours_A": {"Mo": [1.88]}, "largest_move_of_the_host_but_for_the_pushed_atom_A": 0.14, "guest_Bader_charge_e": -0.65, "change_in_work_function_eV": 0.83, "segregation_energy_eV": -7.01}, "change_in_work_of_separation_eV_per_guest": {"r²SCAN": -3.75, "PBEsol": -3.75, "RPBE": -3.87}, "at_this_coverage": {"r²SCAN": {"J_m2": -0.74, "percent_of_the_clean_work": -20.8}}, "agreement": "The methods agree on the sign. In r²SCAN, PBEsol and RPBE it lowers the work of separation of the boundary. They span 0.12 eV, or 3% of the largest."}, "with_the_guest_left_where_that_cut_finds_it": {"form": "added, 0.8 Å beyond the outermost plane of a face that ends in Mo and Si", "r²SCAN": {"guest_to_neighbours_A": {"Si": [1.66]}, "largest_move_of_the_host_A": 0.74, "guest_Bader_charge_e": -0.91, "change_in_work_function_eV": 0.19, "segregation_energy_eV": -5.99}, "change_in_work_of_separation_eV_per_guest": {"r²SCAN": -2.73, "PBEsol": -2.74, "RPBE": -2.77}, "at_this_coverage": {"r²SCAN": {"J_m2": -0.54, "percent_of_the_clean_work": -15.2}}, "agreement": "The methods agree on the sign. In r²SCAN, PBEsol and RPBE it lowers the work of this parting, which isn't the easiest. They span 0.04 eV, or 1% of the largest."}, "notes_on_the_results": {"doubts": ["In a form that counts on the faces, the pushed Si atom lies 5.1 Å from the guest. So they're nearly two separate defects, which may gain more by parting further than was allowed.", "In r²SCAN, on the faces, the cell without the guest is magnetic, which may be an artefact.", "So its faces are metastable, and the value of a guest that disturbs them is unsure by up to about 0.4 eV."]}}, "structure": {"about": "The lowest form at the boundary, relaxed in r²SCAN, in Å, from the guest outwards. The boundary is normal to z.", "cell": [[6.792, -5.982, 0.0], [6.792, 5.982, 0.0], [0.0, 0.0, 24.034]], "atoms": "F 0.00 0.00 0.00; Si -0.15 1.02 1.25; Si 0.10 -2.09 -0.78; Si 2.42 -0.23 0.45; Si -0.08 -1.98 1.67; Mo 0.22 -0.28 -2.74; Mo -2.04 1.54 -1.19; Si -1.98 -1.09 -1.74; Si -3.00 -0.25 0.22; Si 0.23 2.25 -2.05; Si 2.41 -1.06 -1.73; Mo 2.54 1.51 -1.20; Mo -0.04 3.37 0.53; Mo 2.14 1.61 2.13; Mo -2.23 -2.65 0.48; Mo 2.26 -2.64 0.50; Mo -0.12 -0.12 3.52; Si 2.10 -1.00 2.65; Mo -2.40 1.60 2.07; Si -2.34 -0.96 2.53; Si -0.13 2.50 3.11; Si -2.03 0.63 -3.59; Si 0.24 -2.83 -3.16; Si 2.50 0.62 -3.61; Si 4.36 0.96 1.06; Si -2.22 3.96 -0.80; Si 2.32 3.93 -0.76; Mo 0.29 -4.49 -1.15; Si -2.02 -3.72 -2.02; Si 0.24 1.48 -4.60; Mo -0.16 -4.41 2.10; Si -0.13 -2.70 4.07; Si -2.02 3.16 -3.15; Si 2.52 -3.72 -2.05; Mo -2.03 -1.97 -4.10; Si -4.85 0.84 0.97; Mo -4.29 -0.26 -2.65; Si 2.14 0.74 4.53; Si 4.43 -1.88 1.65; Si 2.52 3.16 -3.15; Si 2.15 -3.57 3.02; Si -2.40 0.73 4.50; Mo 2.50 -1.97 -4.10; Si 0.24 -1.09 -5.08; Si 0.29 4.91 -1.72; Si -2.38 -3.53 3.05; Si -4.65 -1.88 1.64; Mo 4.75 -0.25 -2.64; Si -0.10 5.02 2.57; Mo 4.40 -0.12 3.55; Si 2.15 3.31 4.07; Mo 0.24 4.02 -4.10; Mo 2.12 -1.83 5.02; Si -0.14 1.59 5.53; Si -2.41 3.30 4.06; Mo -4.65 -0.12 3.51; Mo -2.39 -1.82 5.00; Si -0.13 -0.98 6.00; Si 6.08 -0.27 0.22; Mo -2.02 2.32 -5.59; Si -2.02 -0.25 -6.08; Si -4.28 1.48 -4.58; Si 0.24 -5.36 -3.58; Mo -0.13 4.16 5.02; Mo 2.52 2.32 -5.59; Si 2.52 -0.25 -6.08; Mo 0.25 -3.67 -5.59; Si -4.28 -1.09 -5.05; Si 4.77 1.48 -4.58; Si -0.13 -5.25 4.51; Si 4.77 -1.09 -5.05; Mo 0.26 0.61 -7.07; Si 4.40 1.60 5.52; Mo 2.12 2.44 6.48; Si 0.25 3.16 -6.55; Mo -2.40 2.44 6.47; Si 2.12 -0.13 7.02; Mo -0.14 -3.54 6.48; Si -4.66 1.60 5.51; Si -2.01 -2.82 -6.55; Si -2.40 -0.13 7.01; Si 4.39 -0.97 5.99; Si 2.51 -2.82 -6.55; Si -4.66 -0.97 5.98; Si 0.25 -1.96 -7.56; Mo -0.14 0.74 7.96; Si -0.14 3.29 7.48; Si 2.12 -2.70 7.48; Mo -4.27 0.61 -7.06; Si -2.40 -2.69 7.47; Si 0.25 5.73 -6.07; Si -2.01 1.48 -7.99; Si 2.52 1.48 -8.00; Mo 4.79 0.61 -7.06; Si -0.14 -1.85 8.47; Si -2.01 4.03 -7.56; Mo -2.01 -1.10 -8.54; Si -4.28 -1.95 -7.56; Mo 2.52 -1.10 -8.54; Mo 4.39 0.74 7.97; Si -0.14 5.86 7.01; Si 0.25 -4.51 -7.99; Mo -4.67 0.74 7.96; Si 2.11 1.60 8.91; Si 0.27 2.33 -9.03; Si -2.41 1.60 8.91; Si 0.22 -0.25 -9.49; Mo 2.13 -0.97 9.41; Si 4.38 -1.85 8.47; Mo -2.40 -0.96 9.41; Mo 0.25 4.89 -8.53; Si -4.67 -1.85 8.47; Si -0.15 -4.38 8.91; Si -2.00 -3.65 -9.03; Si 2.53 -3.65 -9.03; Si -0.15 2.51 10.01; Si -0.18 -0.15 10.32; Mo 0.30 -2.82 -9.98; Si -4.30 -0.25 -9.48; Si -2.02 0.66 -10.38; Si 4.75 -0.25 -9.48; Mo -1.97 3.16 -9.98; Mo -0.14 5.02 9.41; Si 2.51 0.65 -10.38; Mo 2.56 3.16 -9.98; Si 2.11 -3.48 10.01; Si -2.42 -3.48 10.01; Si 4.35 -0.15 10.32; Mo -0.18 -2.73 10.90; Si -4.71 -0.15 10.32; Si -1.82 -2.08 -11.05; Si -2.20 0.82 11.28; Si 2.32 0.82 11.28; Mo 2.09 3.25 10.90; Si 2.71 -2.08 -11.05; Mo 0.11 1.43 -11.54; Mo -2.44 3.25 10.90; Si 0.25 -5.33 -10.38; Si 0.45 3.90 -11.05; Si 0.86 -0.96 -11.79; Si -3.67 -0.96 -11.79; Si 0.06 -5.16 11.28; Mo -4.41 1.43 -11.54; Mo 4.64 1.43 -11.54; Si 5.39 -0.96 -11.79"}, "run_times": ["relaxations with the learned potential PET-MAD, which propose the guest's sites, 4 runs (81 to 144 atoms): 158 to 617 s each on 16 vCPUs (AMD EPYC, Intel Xeon).", "r²SCAN relaxation, 42 runs (81 to 145 atoms): 83 to 775 s each on 8 vCPUs (AMD EPYC, Intel Xeon).", "r²SCAN single point, with a search for lower electronic states, in the DFT code, 5 runs (81 to 82 atoms): 350 to 1,269 s each on 8 vCPUs (AMD EPYC, Intel Xeon).", "PBEsol stresses of the perfect crystal, for its lattice, in the DFT code (3 atoms): 20 s on 16 vCPUs (AMD EPYC).", "PBEsol single point, with a search for lower electronic states, in the DFT code, 4 runs (81 to 82 atoms): 134 to 253 s each on 8 vCPUs (AMD EPYC).", "RPBE stresses of the perfect crystal, for its lattice, in the DFT code (3 atoms): 19 s on 16 vCPUs (AMD EPYC).", "RPBE single point, with a search for lower electronic states, in the DFT code, 4 runs (81 to 82 atoms): 151 to 245 s each on 8 vCPUs (AMD EPYC).", "r²SCAN single point, with a search for lower electronic states, in the DFT code, 7 runs (144 to 145 atoms): 558 to 827 s each on 16 vCPUs (AMD EPYC, Intel Xeon).", "PBEsol single point, with a search for lower electronic states, in the DFT code, 4 runs (144 to 145 atoms): 22 to 34 s each on one H200.", "RPBE single point, with a search for lower electronic states, in the DFT code, 4 runs (144 to 145 atoms): 20 to 101 s each on one H200.", "r²SCAN relaxation, 3 runs (144 atoms): 27 to 67 s each on one H200.", "r²SCAN relaxation, 4 runs (145 atoms): 863 to 2,273 s each on 16 vCPUs (AMD EPYC).", "r²SCAN single point, with a search for lower electronic states, in the DFT code, 2 runs (144 to 145 atoms): 85 to 88 s each on one H200.", "r²SCAN relaxation, 4 runs (144 to 433 atoms): 29 to 38 s each on one H100.", "r²SCAN single point, with a search for lower electronic states, in the DFT code, 3 runs (145 to 433 atoms): 63 to 85 s each on one H100.", "PBEsol single point, with a search for lower electronic states, in the DFT code, 3 runs (145 to 433 atoms): 28 to 42 s each on one H100.", "RPBE single point, with a search for lower electronic states, in the DFT code, 3 runs (145 to 433 atoms): 26 to 50 s each on one H100.", "rev-vdW-DF2 stresses of the perfect crystal, for its lattice, in the DFT code (3 atoms): 36 s on 16 vCPUs (Intel Xeon).", "rev-vdW-DF2 single point, with a search for lower electronic states, in the DFT code, 2 runs (81 to 82 atoms): 183 to 249 s each on 8 vCPUs (AMD EPYC, Intel Xeon).", "rev-vdW-DF2 single point, with a search for lower electronic states, in the DFT code, 2 runs (432 to 433 atoms): 29 to 45 s each on one H100."]}